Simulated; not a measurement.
{"formula": "BiCuF6", "space_group": "Fm-3m", "property": "magnetic ordering temperature, exchange couplings and magnons", "method": {"name": "r²SCAN+U (U = 3 eV on Cu) fit to collinear orders' energies, with a classical Monte Carlo", "program": "The DFT code and UppASD 6.0.2", "known_error": "Our tests had too few crystals with such spins to give its error."}, "notes": ["These values belong to the calculated collinear order, which may well not be the real one, and another order would have others.", "The couplings are from the energies of collinear orders, with the relaxed crystal held. 10 runs were made, in cells of up to 32 atoms. The k-meshes have 32 to 64 points.", "The Curie–Weiss temperature is much rougher than an ordering temperature, and can have the wrong sign where couplings compete.", "With the same couplings, quantum spins S would have mean-field and Curie–Weiss temperatures (S + 1)/S times as large as these classical ones.", "With a U the couplings and magnons may still be too strong. Classical spins order too low, which can hide that in the temperature.", "The values leave out spin–orbit coupling.", "The remaining notes are on the crystal's structure and ground state.", "In our tests on five chlorides and bromides, the gap in r²SCAN with a U was up to 1.5 eV too narrow. We have tested no fluoride, whose gap may be several eV too narrow.", "r²SCAN+U can choose the wrong magnetic order, or give one to a crystal that really has none.", "Where Cu is beyond divalent, the gap and the moments can be false: r²SCAN with a U gave both to LaCuO₃, whose films are paramagnetic metals (Wang et al., arXiv:2504.07369, 2025)."], "caution": "Some of these results are doubtful; see the notes after them.", "values": {"neel_temperature_K": null}, "structure": {"cell": {"a": 8.221}, "sites": [["Bi", "4a", 0, 0, 0], ["Cu", "4b", 0.5, 0.5, 0.5], ["F", "24e", 0.2687, 0, 0]], "relaxed_in": "r²SCAN+U (U = 3 eV on Cu)", "starting_structure": "a calculated one from the Open Quantum Materials Database"}, "ground_state": {"method": "r²SCAN+U", "program": "dft", "energy_above_hull_meV_per_atom": 53, "magnetic_order": "antiferromagnetic"}, "notes_on_the_results": {"notes": ["Without a U, this fit gave KCuF₃ five times its measured temperature, so with spins on Cu none of the figures below is given as a value.", "They are fitted to E = −Σ J e·e over pairs of unit vectors, so a positive J favours parallel spins. There are 2 couplings, out to 8.2 Å, which take in those of longer bonds. The fit misses the energies by 0.69 meV per spin, where those energies span 120 meV per spin. The spins are Cu 2.0 μB, by the orders' net moments. One of the orders lies 39 meV per spin below the calculated order.", "The chief couplings in meV, each with the first atom's number of such neighbours and how their spins lie: Cu–Cu −10.2 (12 at 5.81 Å, 67% opposed), −9.9 (6 at 8.22 Å, parallel).", "All of one atom's couplings add up to: Cu −18.6 meV. In such a sum each counts as positive where it favours this order. In the model, parallel spins lie 82 meV per spin above this order, with the structure held.", "Cooled in UppASD, the model ends in a spiral or canted state, 39 meV per spin below this order. In that state the Cu–Cu pairs at 5.81 Å that are opposed in this order have a mean cosine of 0.00, and the Cu–Cu pairs at 8.22 Å that are parallel in this order have a mean cosine of −1.00.", "In a classical Monte Carlo (UppASD) the cooled state orders at 138 K, against 230 K in mean field. That state isn't the collinear order that was calculated. The order's stiffness depends on distant couplings, which stand in for all longer ones, so the Monte Carlo's figure is rough. The Curie–Weiss temperature is −703 K for these classical spins.", "The remaining notes are on the crystal's structure and ground state.", "Against the structure on which the magnetic orders were first compared, the lowest one's relaxation strains the crystal by up to 1.3% and shifts atoms by up to 0.09 Å."]}, "run_times": {"this_property": ["r²SCAN+U single point, 4 runs (16 atoms, 64 k-points, spin-polarised): 18 to 28 s each on 4 vCPUs (AMD EPYC), summing to 91 s.", "r²SCAN+U single point, 6 runs (32 atoms, spin-polarised): from 12 s to 18 s (both of those: 36 k-points) on 16 vCPUs (AMD EPYC), summing to 94 s.", "UppASD, classical Heisenberg Monte Carlo temperature scan with the model's ground state (2 spins and 18 couplings per cell, supercells of some thousands of spins): 35 s on 16 vCPUs (AMD EPYC).", "Together these used 40 vCPU-minutes."]}}